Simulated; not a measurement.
{"formula": "Mg2CrTaN4", "space_group": "P2/m", "property": "vacancy", "of": {"defect": "Ta vacancy", "charge": 0}, "method": {"name": "r²SCAN supercell, relaxed in a fixed cell", "program": "dft", "known_error": "In 25 pure metals the vacancy's energy was 0.3 eV from the measured one on average and up to 1.1 eV off, and five vacancies other than O's in compounds with a gap were 0.2 to 1.1 eV too low; no alloy or metallic compound was checked, and of magnetic compounds only two oxides, whose O vacancies were 0.3 and 0.9 eV too high."}, "notes": ["It is in an antiferromagnetic supercell of 96 atoms that repeats every 10.2 Å.", "In the compound the chemical potential of Ta is at most its element's, and wherever it is lower, the vacancy costs less by as much.", "Only the neutral defect was calculated, though in a crystal with a gap a charged one may cost less.", "The values leave out spin–orbit coupling.", "The remaining notes are on the crystal's structure and ground state.", "r²SCAN can choose the wrong magnetic order, or give one to a crystal that really has none."], "caution": "Some of these results are doubtful; see the notes after them.", "values": {"formation_energy_with_its_atom_put_in_its_element_eV": 8.15, "the_same_with_no_atom_moved_eV": 11.65, "element_as": "bcc Ta (space group Im-3m)", "change_of_net_moment_muB": 3.0}, "structure": {"cell": {"a": 5.195, "b": 3.048, "c": 5.323, "beta": 108.79}, "sites": [["Mg", "1a", 0, 0, 0], ["Mg", "1e", 0.5, 0.5, 0], ["Cr", "1f", 0, 0.5, 0.5], ["Ta", "1g", 0.5, 0, 0.5], ["N", "2m", 0.2465, 0, 0.7339], ["N", "2n", 0.2581, 0.5, 0.2669]], "relaxed_in": "r²SCAN", "starting_structure": "a calculated one from the Alexandria database"}, "ground_state": {"method": "r²SCAN", "program": "dft", "energy_above_hull_meV_per_atom": 0, "magnetic_order": "antiferromagnetic"}, "notes_on_the_results": {"notes": ["Relaxing moves the nearest atoms: 6 N by 0.12 Å outwards on average. The distances that shorten by 0.4 Å or more, to under 3.6 Å, are 2 Cr–N from 2.12 to 1.67 Å.", "The crystal's gap in r²SCAN is 0.70 eV, and the vacancy leaves 1.0 holes in the valence band or near it. Further empty levels lie down to about 0.1 eV under the conduction band.", "Many real oxides, nitrides and halides trap a hole on one or two anions beside a cation's vacancy, and a functional without exact exchange tends to spread it. So such a vacancy's empty levels may lie much deeper in the gap, and nothing here shows that it is a shallow acceptor.", "A learned potential (PET-OMat) gave DFT its first guess, and found no other low minimum by pushing the atoms around this vacancy. Eight further starting structures for DFT had a new bond or two between the vacancy's anions, or one anion moved into the empty site. One of the first kind gave the lowest form, though those anions moved apart again. Also relaxed: the same site from its first guess, 0.25 eV higher (its largest move is N's 0.20 Å); the same site from a starting structure with bonded anions, 1.98 eV higher (its largest move is N's 1.36 Å and its shortest new contact is N–N at 1.33 Å); the same site from a starting structure with bonded anions, 2.29 eV higher (its largest move is N's 0.91 Å and its shortest new contact is N–N at 1.44 Å); the same site from a starting structure with an anion in the empty site, 2.60 eV higher; the same site from a starting structure with bonded anions, 2.67 eV higher; the same site from a starting structure with an anion in the empty site, 3.00 eV higher; the same site from a starting structure with bonded anions, 3.11 eV higher.", "The remaining notes are on the crystal's structure and ground state.", "Without a U, the gap in r²SCAN of a compound with moments on an open d shell can be several times too narrow."]}, "run_times": {"this_property": ["The learned potential PET-OMat, relaxations of a supercell with a vacancy (95 atoms, 1 defect position): 77 s on 16 vCPUs (AMD EPYC).", "r²SCAN relaxation in a fixed cell, 10 runs (12 k-points, spin-polarised): from 80 s (96 atoms, 5 steps) to 14 min (95 atoms, 17 steps) on 16 vCPUs (Intel Xeon), summing to 79 min.", "r²SCAN single point, 8 runs (spin-polarised): from 51 s (16 atoms, 270 k-points) to 5.2 min (96 atoms, 45 k-points) on 16 vCPUs (Intel Xeon), summing to 19 min.", "r²SCAN single point (16 atoms, 72 k-points, spin-polarised): 33 s on 4 vCPUs (Intel Xeon).", "Together these used 27 vCPU-hours.", "Its runs, timed or not, include those on the perfect crystal, but not any shared ones behind its element's energy."]}}